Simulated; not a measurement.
{"reaction": "Mo(NEt2)4 → MoH(NEt2)3 + EtN=CHMe", "what": "β-Hydride elimination from NEt2 in tetrakis(diethylamido)molybdenum, in the gas", "ligands": {"NEt2": "diethylamido"}, "about": "Each species is calculated as one uncharged molecule in vacuum, in its lowest form found, whatever its form in a real solid, liquid or vapour. Molecules are chosen to fill series, and some have never been made.", "series": ["β-Hydride elimination from NEt2 in M(NEt2)4, in the gas", "β-Hydride elimination from X in MoX4, in the gas"], "method": {"program": "The DFT code, in Gaussian basis sets, with all electrons and scalar relativity (X2C).", "structures": "Shapes, conformers and spins were searched with the learned potential OrbMol-v2. The lowest few of each spin were then relaxed in PBE0-D3(BJ), which also gave the harmonic vibrations. That used x2c-TZVPPall on C and H, and the energies' basis on other atoms.", "energies": "Single points on those structures, each with a search for lower electronic states, in x2c-TZVPPall (quadruple zeta from K on) with added diffuse functions, and with no counterpoise correction. Open shells are unrestricted, and so is a singlet where that lowers it. Each species has the spin that is lowest in ωB97M-V, which is the main method. ωB97M(2) is a double hybrid. Its second-order term can fail badly for a partly filled d shell, above all in the first row.", "thermal_terms": "An ideal gas at 1 bar, of rigid rotors with PBE0-D3(BJ)'s unscaled harmonic vibrations. The entropy of modes under about 100 cm⁻¹ is damped by Grimme's formula. Only one conformer counts, so entropies and free energies of floppy molecules are rough. All the methods share these terms, and the spin–orbit shift.", "charges_and_bond_orders": "Intrinsic charges and spin populations come from the DFT code's own form of intrinsic atomic orbitals, and bond orders are Wiberg–Mayer indices in similar orbitals.", "spin_orbit_coupling": "Its shift is that of self-consistent two-component PBE0, in a triple-zeta basis with spin–orbit core potentials on heavy atoms. A light degenerate radical has its first-order lowering instead, and a free F, Cl or Br atom has its hydride's shift plus that lowering (an atom's from the DFT code's built-in PBE atom)."}, "check_against_measurements": "This kind of step is unchecked, as the check had no such case. On 16 measured enthalpies of reductive elimination (of H2, CH4, SiH4 or a halogen, mostly from groups 13 and 14), ωB97M-V is off by a mean of 11 kJ/mol (3.7%), and passes the marks that were set beforehand.", "check_of_the_search": "Of 139 random reactions that were searched again, with 2.5 times the effort and other random starts, 0 of 263 species and 2 of 32 saddles came out over 4 kJ/mol lower. The largest fall in a barrier was 41 kJ/mol (13%). The reaction enthalpies moved by a mean of 0.1 kJ/mol (0.04%). That leaves out 1 whose repeat hadn't ended.", "doubts": ["Some of these results are doubtful; see the notes after them."], "products_less_reactants": {"enthalpy_at_298_K_kJ_per_mol": {"ωB97M-V": 149.2, "PBE0-D3(BJ)": 151.3, "r²SCAN-D4": 137.9, "ωB97M(2)": 170.0}, "agreement": "The 4 values agree on its sign. They span 32 kJ/mol, or 22% of ωB97M-V's.", "its_parts_kJ_per_mol": {"ωB97M-V electronic energy": 170.6, "spin–orbit shift": 0.1, "PBE0-D3(BJ) zero-point energy": -23.6, "heating to 298 K": 2.1}, "PBE0-D3(BJ)_entropy_at_298_K_J_per_mol_K": 238, "ωB97M-V_Gibbs_energy_at_1_bar_kJ_per_mol": {"298 K": 78, "500 K": 27, "700 K": -24}, "D3(BJ)_dispersion's_part_of_PBE0's_value_kJ_per_mol": 37.5}, "barrier": {"path": "One step, in the reactant's spin, in which a hydrogen moves from the ligand's β carbon to the centre, through a four-membered ring. No other mechanism was searched, and one may be faster. No saddle in the product's spin was searched, nor the crossing to it, so the real rate may be higher or lower by powers of ten.", "search": "It's the lowest found in 48 tries with the learned potential OrbMol-v2, refined in PBE0-D3(BJ). Only the potential's own saddle, which lies close by, was followed downhill to both sides.", "check_against_measurements": "This reaction counts as unchecked, as the check had too few cases like it. A check on 9 measured activation energies (of β-hydride elimination from alkyls of B, Al and Ga, and of the decay of SiH4, Si2H6 and GeH4) missed its marks, as only 5 gave a saddle in PBE0. With ωB97M-V added for such saddles, 9 of the same cases give one, and ωB97M-V is off by a mean of 10 kJ/mol (6.3%), and most on Si2H6, whose saddle lies under its products. Its changes between like molecules are 83% off, and too few are clear for a verdict.", "notes": ["The saddle is a singlet, and leads to products of that spin or to their complex. Reaching the triplet product needs a change of spin, and a saddle in that spin may lie lower.", "In enthalpy the saddle lies below the separate products, so parting those takes more than this barrier."], "from_the_separate_reactants_to_the_saddle_without_tunnelling": {"enthalpy_at_298_K_kJ_per_mol": {"ωB97M-V": 121.9, "PBE0-D3(BJ)": 112.9, "r²SCAN-D4": 83.1, "ωB97M(2)": 101.9}, "agreement": "The 4 values agree on its sign. They span 39 kJ/mol, or 32% of ωB97M-V's.", "its_parts_kJ_per_mol": {"ωB97M-V electronic energy": 134.3, "spin–orbit shift": 0.2, "PBE0-D3(BJ) zero-point energy": -9.6, "heating to 298 K": -3.1}, "PBE0-D3(BJ)_entropy_at_298_K_J_per_mol_K": -11, "ωB97M-V_Gibbs_energy_at_1_bar_kJ_per_mol": {"298 K": 125, "500 K": 125, "700 K": 124}, "D3(BJ)_dispersion's_part_of_PBE0's_value_kJ_per_mol": 0.4}, "saddle_in_PBE0-D3(BJ)": {"imaginary_wavenumber_cm⁻¹": 609, "breaking": [{"bond": "C–H", "length_Å": 1.691, "order": 0.32}, {"bond": "Mo–N", "length_Å": 1.956, "order": 0.85}], "forming": [{"bond": "Mo–H", "length_Å": 1.717, "order": 0.51}], "moving_hydrogen's_intrinsic_charge_e": -0.08, "centre's_intrinsic_charge_e": 1.15, "atoms_Å": "Mo 0.000 0.000 0.000; C -2.711 0.009 -3.440; C -2.388 0.256 -1.976; N -0.995 0.035 -1.683; C -0.018 0.998 -1.934; C 0.991 0.743 -3.022; H -3.773 0.175 -3.636; H -2.461 -1.016 -3.719; H -2.140 0.682 -4.081; H -2.670 1.286 -1.710; H -2.987 -0.408 -1.347; H 1.026 1.228 -0.623; H -0.372 2.038 -1.915; H 1.364 -0.280 -2.970; H 1.842 1.422 -2.936; H 0.537 0.887 -4.008; C 1.815 -3.483 -0.126; C 1.495 -2.240 -0.939; N 1.657 -0.986 -0.229; C 3.006 -0.630 0.140; C 3.302 -0.825 1.620; H 1.660 -4.379 -0.732; H 2.853 -3.485 0.210; H 1.168 -3.545 0.749; H 0.461 -2.305 -1.295; H 2.117 -2.225 -1.847; H 3.710 -1.225 -0.456; H 3.179 0.418 -0.124; H 2.618 -0.226 2.226; H 4.323 -0.516 1.857; H 3.180 -1.868 1.916; C -0.325 -2.638 3.138; C -0.858 -1.322 2.588; N -1.047 -1.273 1.153; C -2.008 -2.227 0.643; C -3.438 -2.012 1.123; H -0.202 -2.567 4.221; H 0.647 -2.874 2.703; H -1.000 -3.472 2.938; H -1.793 -1.077 3.114; H -0.154 -0.529 2.855; H -1.987 -2.173 -0.448; H -1.706 -3.255 0.893; H -3.529 -2.133 2.204; H -3.788 -1.009 0.867; H -4.110 -2.735 0.654; C 1.556 2.785 2.005; C 0.366 2.844 1.067; N -0.406 1.610 1.029; C -1.728 1.769 1.636; C -1.700 2.122 3.116; H 2.090 3.739 2.015; H 2.250 2.009 1.678; H 1.245 2.554 3.025; H -0.290 3.672 1.361; H 0.722 3.072 0.058; H -2.276 2.555 1.096; H -2.286 0.845 1.496; H -2.721 2.201 3.497; H -1.206 3.078 3.299; H -1.180 1.356 3.691"}}, "rates": {"method": "Transition-state theory for this one path, with no tunnelling or recrossing. It's capped where the step or its reverse would outrun the collisions of hard spheres 5 Å across. No saddle in the product's spin was searched, nor the crossing to it, so the real rate may be higher or lower by powers of ten. It's the forward rate alone, in the high-pressure limit, so a small molecule at a reactor's pressure can be far slower, and a surface far faster. The rates aren't checked against measurements, and an error of 10 kJ/mol changes one 8-fold at 300 °C. The methods share their entropies, whose error can be tenfold too, and isn't in the spread.", "200 °C": {"log10_of_the_rate_per_s": {"ωB97M-V": -0.8, "PBE0-D3(BJ)": 0.2, "r²SCAN-D4": 3.5, "ωB97M(2)": 1.4}, "spread_across_methods_in_powers_of_ten": 4.3, "in_ωB97M-V": {"set_by": "the saddle", "ΔH_kJ_per_mol": 121, "log10_of_the_prefactor_of_exp(−ΔH/RT)_per_s": 12.6}}, "300 °C": {"log10_of_the_rate_per_s": {"ωB97M-V": 1.7, "PBE0-D3(BJ)": 2.6, "r²SCAN-D4": 5.3, "ωB97M(2)": 3.6}, "spread_across_methods_in_powers_of_ten": 3.5, "in_ωB97M-V": {"set_by": "the saddle", "ΔH_kJ_per_mol": 121, "log10_of_the_prefactor_of_exp(−ΔH/RT)_per_s": 12.7}}, "400 °C": {"log10_of_the_rate_per_s": {"ωB97M-V": 3.5, "PBE0-D3(BJ)": 4.2, "r²SCAN-D4": 6.6, "ωB97M(2)": 5.1}, "spread_across_methods_in_powers_of_ten": 3.0, "in_ωB97M-V": {"set_by": "the saddle", "ΔH_kJ_per_mol": 120, "log10_of_the_prefactor_of_exp(−ΔH/RT)_per_s": 12.9}}}, "species": [{"species": "Mo(NEt2)4", "name": "tetrakis(diethylamido)molybdenum", "formula": "C16H40MoN4", "spin": "singlet", "spins_tried": ["singlet", "triplet"], "starts_relaxed": {"by the learned potential": 142, "by DFT, until clearly higher": 4}, "in_PBE0-D3(BJ)": {"bonds_to_the_centre": [{"ligand": "NEt2", "count": 4, "distances_Å": {"Mo–N": 1.936}, "bond_order": 1.0, "relaxed_force_constant_N_per_m": 335, "ligand's_intrinsic_charge_e": -0.28}], "angles_degrees": {"N–Mo–N": [107, 111]}, "centre's_charge_e": {"intrinsic": 1.1, "Bader": 1.89}, "dipole_moment_D": 0.0, "highest_filled_level_eV": -3.87, "orbital_gap_eV": 3.61, "zero_point_energy_kJ_per_mol": 1457.5, "entropy_at_298_K_J_per_mol_K": 782, "strongest_harmonic_infrared_bands_[cm⁻¹,km/mol]": [[1037, 221], [2986, 238], [2997, 205], [3047, 260], [3124, 463]], "atoms_Å": "Mo 0.000 0.000 0.000; C -2.681 1.999 -2.007; C -2.165 0.568 -1.944; N -0.733 0.443 -1.737; C 0.093 1.015 -2.785; C -0.028 0.296 -4.120; H -3.771 2.007 -2.079; H -2.292 2.538 -2.873; H -2.391 2.549 -1.109; H -2.658 0.048 -1.118; H -2.466 0.034 -2.856; H 1.132 0.965 -2.447; H -0.128 2.082 -2.933; H 0.192 -0.767 -4.006; H 0.673 0.716 -4.845; H -1.031 0.389 -4.541; C 2.250 -3.080 -0.794; C 2.150 -1.625 -1.232; N 1.800 -0.691 -0.176; C 2.756 -0.609 0.914; C 4.099 -0.022 0.507; H 2.432 -3.724 -1.656; H 3.067 -3.241 -0.087; H 1.322 -3.399 -0.315; H 1.384 -1.539 -2.007; H 3.093 -1.324 -1.709; H 2.313 0.021 1.691; H 2.922 -1.592 1.377; H 4.620 -0.659 -0.210; H 4.747 0.090 1.379; H 3.966 0.961 0.049; C -0.147 -2.774 2.730; C -0.997 -1.589 2.294; N -1.058 -1.375 0.859; C -1.657 -2.460 0.101; C -3.139 -2.657 0.382; H -0.084 -2.816 3.819; H 0.865 -2.685 2.330; H -0.562 -3.724 2.389; H -2.010 -1.697 2.706; H -0.591 -0.677 2.740; H -1.524 -2.229 -0.960; H -1.131 -3.409 0.275; H -3.319 -2.970 1.412; H -3.689 -1.729 0.211; H -3.552 -3.427 -0.273; C 0.580 3.856 0.074; C 1.014 2.642 0.883; N -0.008 1.624 1.054; C -1.195 2.058 1.770; C -0.937 2.403 3.229; H 1.426 4.530 -0.082; H -0.203 4.426 0.576; H 0.201 3.549 -0.903; H 1.863 2.166 0.384; H 1.389 2.972 1.861; H -1.667 2.921 1.278; H -1.923 1.244 1.720; H -1.874 2.642 3.736; H -0.278 3.266 3.332; H -0.472 1.561 3.746"}}, {"species": "MoH(NEt2)3", "name": "tris(diethylamido)hydridomolybdenum", "formula": "C12H31MoN3", "spin": "triplet", "⟨S²⟩_in_ωB97M-V": 2.012, "spins_tried": ["singlet", "triplet"], "electronic_energies_of_other_low_spins_over_this_one_kJ_per_mol": {"singlet": {"ωB97M-V": 5.0, "PBE0-D3(BJ)": 16.0, "r²SCAN-D4": 18.5, "ωB97M(2)": -8.1}}, "starts_relaxed": {"by the learned potential": 138, "by DFT, until clearly higher": 4}, "in_PBE0-D3(BJ)": {"bonds_to_the_centre": [{"ligand": "H", "count": 1, "distances_Å": {"Mo–H": 1.685}, "bond_order": 0.89, "relaxed_force_constant_N_per_m": 210, "ligand's_intrinsic_charge_e": -0.19}, {"ligand": "NEt2", "count": 2, "distances_Å": {"Mo–N": 1.951}, "bond_order": 0.91, "relaxed_force_constant_N_per_m": 327, "ligand's_intrinsic_charge_e": -0.31}, {"ligand": "NEt2", "count": 1, "distances_Å": {"Mo–N": 1.962}, "bond_order": 0.88, "relaxed_force_constant_N_per_m": 313, "ligand's_intrinsic_charge_e": -0.32}], "angles_degrees": {"H–Mo–N": [91, 99, 101], "N–Mo–N": [117, 119, 120]}, "centre's_charge_e": {"intrinsic": 1.13, "Bader": 1.82}, "centre's_intrinsic_spin_population": 2.05, "dipole_moment_D": 1.84, "highest_filled_level_eV": -5.24, "orbital_gap_eV": 4.25, "zero_point_energy_kJ_per_mol": 1105.9, "entropy_at_298_K_J_per_mol_K": 689, "strongest_harmonic_infrared_bands_[cm⁻¹,km/mol]": [[902, 142], [1900, 151], [2964, 148], [2973, 204], [3121, 178]], "atoms_Å": "Mo 0.000 0.000 0.000; H 0.815 1.470 0.124; C 2.762 -0.258 2.733; C 2.783 -0.421 1.221; N 1.544 -0.967 0.696; C 1.482 -2.416 0.720; C 2.168 -3.073 -0.469; H 3.722 0.111 3.101; H 1.985 0.453 3.020; H 2.554 -1.207 3.233; H 3.623 -1.065 0.930; H 2.963 0.550 0.757; H 1.910 -2.796 1.657; H 0.430 -2.733 0.739; H 1.699 -2.748 -1.399; H 2.107 -4.162 -0.407; H 3.223 -2.796 -0.514; C -1.864 -1.985 -1.524; C -1.257 -1.037 -2.539; N -0.365 -0.080 -1.926; C 0.290 0.797 -2.877; C -0.615 1.878 -3.449; H -2.524 -2.705 -2.010; H -2.452 -1.441 -0.780; H -1.087 -2.559 -1.008; H -0.710 -1.618 -3.298; H -2.071 -0.528 -3.073; H 1.138 1.272 -2.380; H 0.708 0.193 -3.698; H -1.470 1.454 -3.979; H -0.993 2.515 -2.648; H -0.066 2.504 -4.156; C -2.036 2.639 0.502; C -2.145 1.587 1.585; N -1.463 0.356 1.248; C -1.867 -0.778 2.054; C -1.437 -0.702 3.511; H -2.594 3.534 0.785; H -2.439 2.264 -0.441; H -0.996 2.922 0.335; H -1.766 2.001 2.530; H -3.208 1.359 1.758; H -2.959 -0.904 1.995; H -1.443 -1.692 1.615; H -1.744 -1.599 4.051; H -1.883 0.158 4.013; H -0.351 -0.611 3.578"}}, {"species": "EtN=CHMe", "name": "N-ethylethanimine", "formula": "C4H9N", "smiles": "CC=NCC", "spin": "singlet"}], "notes_on_the_results": {"doubts": ["The methods disagree on the spin of MoH(NEt2)3: the singlet is lower in ωB97M(2). Every value is for the triplet."]}, "run_times": ["search over shapes, conformers and spins, with the learned potential OrbMol-v2, 3 runs (14 to 61 atoms): 39 to 4,642 s each on 4 vCPUs (AMD EPYC).", "PBE0-D3(BJ) relaxations and vibrations, in the DFT code (61 atoms): 2,162 s on 32 vCPUs (AMD EPYC).", "single points in four functionals, with PBE0's charges and bond orders, in the DFT code, 2 runs (61 atoms): 852 to 1,629 s each on 32 vCPUs (AMD EPYC).", "PBE0-D3(BJ) relaxations and vibrations, in the DFT code (47 atoms): 14,319 s on 16 vCPUs (AMD EPYC).", "single points in four functionals, with PBE0's charges and bond orders, in the DFT code, 2 runs (47 atoms): 571 to 2,241 s each on 16 vCPUs (AMD EPYC, Intel Xeon).", "PBE0-D3(BJ) relaxations and vibrations, in the DFT code (14 atoms): 23 s on 4 vCPUs (AMD EPYC).", "single points in four functionals, with PBE0's charges and bond orders, in the DFT code (14 atoms): 47 s on 4 vCPUs (AMD EPYC).", "PBE0 single points without and with spin–orbit coupling, in the DFT code, 2 runs (61 atoms): 72 to 93 s each on 32 vCPUs (AMD EPYC).", "PBE0 single points without and with spin–orbit coupling, in the DFT code (47 atoms): 446 s on 16 vCPUs (AMD EPYC).", "PBE0 single points without and with spin–orbit coupling, in the DFT code (14 atoms): 5 s on 4 vCPUs (AMD EPYC).", "search for the saddle point, with the learned potential OrbMol-v2 (61 atoms): 5,157 s on 4 vCPUs (AMD EPYC).", "PBE0-D3(BJ) saddle search and vibrations, in the DFT code (61 atoms): 910 s on 32 vCPUs (AMD EPYC)."]}